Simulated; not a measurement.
{"formula": "ScRhSn", "space_group": "P6_3/mmc", "property": "Bader charges", "method": {"name": "r²SCAN, with Bader's analysis of the density", "program": "our DFT code", "known_error": "In our tests on over 100 crystals, our DFT code's and VASP's mean charges of an element differed by 0.01 e in the median, and by about 0.3 e at most, in perchlorates, where our DFT code's match a calculation with all the electrons."}, "notes": ["A Bader charge is not an oxidation state: in a salt it's usually smaller, and in an alloy it also counts how the atoms share the space.", "Our own script averages the atoms' charges, and gives any maximum of the density on a bond between two like atoms of a non-metal or metalloid to those atoms.", "Electrons between the atoms, as in an electride, count as an atom's unless the density has a maximum there.", "The values leave out spin–orbit coupling."], "structure": {"cell": {"a": 4.594, "c": 6.064}, "sites": [["Sc", "2a", 0, 0, 0], ["Rh", "2c", "1/3", "2/3", 0.25], ["Sn", "2d", "1/3", "2/3", 0.75]], "relaxed_in": "r²SCAN", "starting_structure": "a calculated one from the Alexandria database"}, "values": {"mean_charges_e": {"Sc": 1.53, "Rh": -1.33, "Sn": -0.2}, "mean_basin_volumes_Å3": {"Sc": 11.2, "Rh": 22.7, "Sn": 21.5}}, "ground_state": {"method": "r²SCAN", "program": "our DFT code", "energy_above_hull_meV_per_atom": 38, "magnetic_order": "none"}, "notes_on_the_results": {"notes": ["The remaining notes are on the crystal's structure and ground state.", "Another structure of this formula, one built by analogy with a form of LuRhSn, in space group P-62m, lies 38 meV per atom below the crystal."]}, "run_times": {"this_property": ["Our DFT code, r²SCAN single point with Bader charges (6 atoms, 968 k-points): 32 s on 4 vCPUs (Intel Xeon)."]}}